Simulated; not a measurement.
{"formula": "Ca2(BO3)Cl", "space_group": "P2_1/c", "property": "infrared spectrum", "method": {"name": "r²SCAN, from the harmonic vibrations at Γ and the Born charges", "program": "dft", "known_error": "In our tests of r²SCAN on 200 measured infrared and Raman lines of 41 crystals, half of the frequencies were within 1.6% and nine in ten within 7%, soft ones worst, but no intensity was compared with a measurement."}, "notes": ["By symmetry, the optical modes are 21Ag + 21Bg, seen in Raman spectra alone; and 20Au + 19Bu, seen in infrared spectra alone.", "Only a few kinds of bond are examined in naming a mode's motion, so it may also stretch others.", "The lines are at their harmonic, transverse frequencies. Stability away from Γ wasn't calculated. Intensities are areas, averaged over directions and for a mole of the formula as it's written. A relative one has the largest as 100, and is null where symmetry forbids the line. Brackets give the direction of the field that is absorbed. Only the main shares of the kinetic energy are given.", "The remaining notes are on the crystal's structure and ground state.", "The gap in r²SCAN is typically 20 to 30% too narrow, by our tests."], "caution": "Some of these results are doubtful; see the notes after them.", "values": {"infrared_active_lines": 39, "strongest_line_cm-1": 1267, "its_intensity_km_per_mol": 1312, "total_intensity_km_per_mol": 4352, "highest_polar_longitudinal_frequency_cm-1": 1353, "lines": [{"frequency_cm-1": 60, "symmetry": "Bg", "relative_intensity": null, "raman_active": true, "kinetic_energy": "Ca 50%, O 28%"}, {"frequency_cm-1": 91, "symmetry": "Ag", "relative_intensity": null, "raman_active": true, "kinetic_energy": "Ca 37%, Cl 36%, O 23%"}, {"frequency_cm-1": 93, "symmetry": "Bu (⊥ b)", "relative_intensity": 0, "raman_active": false, "kinetic_energy": "Ca 46%, Cl 35%, O 17%"}, {"frequency_cm-1": 108, "symmetry": "Au (∥ b)", "relative_intensity": 0, "raman_active": false, "kinetic_energy": "Cl 73%, Ca 18%"}, {"frequency_cm-1": 112, "symmetry": "Au (∥ b)", "relative_intensity": 0, "raman_active": false, "kinetic_energy": "Ca 61%, O 25%"}, {"frequency_cm-1": 113, "symmetry": "Bg", "relative_intensity": null, "raman_active": true, "kinetic_energy": "Cl 67%, Ca 19%"}, {"frequency_cm-1": 117, "symmetry": "Ag", "relative_intensity": null, "raman_active": true, "kinetic_energy": "Ca 60%, O 30%"}, {"frequency_cm-1": 124, "symmetry": "Au (∥ b)", "relative_intensity": 0, "raman_active": false, "kinetic_energy": "Cl 75%, Ca 20%"}, {"frequency_cm-1": 124, "symmetry": "Ag", "relative_intensity": null, "raman_active": true, "kinetic_energy": "Cl 69%, Ca 20%"}, {"frequency_cm-1": 131, "symmetry": "Bu (⊥ b)", "relative_intensity": 4, "raman_active": false, "kinetic_energy": "Cl 74%, Ca 17%"}, {"frequency_cm-1": 139, "symmetry": "Bg", "relative_intensity": null, "raman_active": true, "kinetic_energy": "Cl 57%, Ca 31%"}, {"frequency_cm-1": 140, "symmetry": "Ag", "relative_intensity": null, "raman_active": true, "kinetic_energy": "Cl 52%, Ca 32%"}, {"frequency_cm-1": 143, "symmetry": "Bu (⊥ b)", "relative_intensity": 3, "raman_active": false, "kinetic_energy": "Cl 73%, Ca 17%"}, {"frequency_cm-1": 144, "symmetry": "Au (∥ b)", "relative_intensity": 0, "raman_active": false, "kinetic_energy": "Ca 50%, O 25%, Cl 20%"}, {"frequency_cm-1": 144, "symmetry": "Ag", "relative_intensity": null, "raman_active": true, "kinetic_energy": "Ca 49%, Cl 29%, O 18%"}, {"frequency_cm-1": 154, "symmetry": "Bg", "relative_intensity": null, "raman_active": true, "kinetic_energy": "Cl 52%, Ca 32%"}, {"frequency_cm-1": 155, "symmetry": "Ag", "relative_intensity": null, "raman_active": true, "kinetic_energy": "Ca 68%, O 24%"}, {"frequency_cm-1": 156, "symmetry": "Au (∥ b)", "relative_intensity": 0, "raman_active": false, "kinetic_energy": "Ca 64%, O 22%"}, {"frequency_cm-1": 164, "symmetry": "Bg", "relative_intensity": null, "raman_active": true, "kinetic_energy": "Ca 56%, O 31%"}, {"frequency_cm-1": 180, "symmetry": "Au (∥ b)", "relative_intensity": 4, "raman_active": false, "kinetic_energy": "Cl 56%, Ca 26%, O 16%"}, {"frequency_cm-1": 183, "symmetry": "Bu (⊥ b)", "relative_intensity": 1, "raman_active": false, "kinetic_energy": "Ca 82%"}, {"frequency_cm-1": 183, "symmetry": "Bg", "relative_intensity": null, "raman_active": true, "kinetic_energy": "Ca 82%"}, {"frequency_cm-1": 193, "symmetry": "Bu (⊥ b)", "relative_intensity": 1, "raman_active": false, "kinetic_energy": "Cl 59%, Ca 38%"}, {"frequency_cm-1": 207, "symmetry": "Ag", "relative_intensity": null, "raman_active": true, "kinetic_energy": "Cl 45%, Ca 35%, O 15%"}, {"frequency_cm-1": 213, "symmetry": "Bg", "relative_intensity": null, "raman_active": true, "kinetic_energy": "Ca 44%, Cl 41%"}, {"frequency_cm-1": 214, "symmetry": "Au (∥ b)", "relative_intensity": 0, "raman_active": false, "kinetic_energy": "Ca 55%, O 35%"}, {"frequency_cm-1": 216, "symmetry": "Ag", "relative_intensity": null, "raman_active": true, "kinetic_energy": "O 39%, Cl 35%, Ca 21%"}, {"frequency_cm-1": 216, "symmetry": "Bu (⊥ b)", "relative_intensity": 2, "raman_active": false, "kinetic_energy": "Ca 65%, O 28%"}, {"frequency_cm-1": 222, "symmetry": "Bg", "relative_intensity": null, "raman_active": true, "kinetic_energy": "Cl 41%, O 35%, Ca 21%"}, {"frequency_cm-1": 228, "symmetry": "Au (∥ b)", "relative_intensity": 2, "raman_active": false, "kinetic_energy": "Ca 43%, O 34%, Cl 17%"}, {"frequency_cm-1": 242, "symmetry": "Ag", "relative_intensity": null, "raman_active": true, "kinetic_energy": "O 50%, Ca 35%"}, {"frequency_cm-1": 243, "symmetry": "Bg", "relative_intensity": null, "raman_active": true, "kinetic_energy": "O 69%, Ca 25%", "motion": "turns BO₃ groups"}, {"frequency_cm-1": 243, "symmetry": "Bu (⊥ b)", "relative_intensity": 3, "raman_active": false, "kinetic_energy": "O 77%, Ca 22%", "motion": "turns BO₃ groups"}, {"frequency_cm-1": 249, "symmetry": "Au (∥ b)", "relative_intensity": 0, "raman_active": false, "kinetic_energy": "O 60%, Ca 36%"}, {"frequency_cm-1": 260, "symmetry": "Ag", "relative_intensity": null, "raman_active": true, "kinetic_energy": "Ca 75%, O 18%"}, {"frequency_cm-1": 262, "symmetry": "Bg", "relative_intensity": null, "raman_active": true, "kinetic_energy": "Ca 65%, O 32%"}, {"frequency_cm-1": 268, "symmetry": "Bu (⊥ b)", "relative_intensity": 22, "raman_active": false, "kinetic_energy": "O 56%, Ca 36%"}, {"frequency_cm-1": 270, "symmetry": "Ag", "relative_intensity": null, "raman_active": true, "kinetic_energy": "O 67%, Ca 27%", "motion": "turns BO₃ groups"}, {"frequency_cm-1": 272, "symmetry": "Au (∥ b)", "relative_intensity": 2, "raman_active": false, "kinetic_energy": "O 54%, Ca 42%"}, {"frequency_cm-1": 279, "symmetry": "Bg", "relative_intensity": null, "raman_active": true, "kinetic_energy": "Ca 57%, O 35%"}, {"frequency_cm-1": 285, "symmetry": "Ag", "relative_intensity": null, "raman_active": true, "kinetic_energy": "Ca 57%, O 36%"}, {"frequency_cm-1": 286, "symmetry": "Bu (⊥ b)", "relative_intensity": 12, "raman_active": false, "kinetic_energy": "Ca 63%, O 32%"}, {"frequency_cm-1": 301, "symmetry": "Bu (⊥ b)", "relative_intensity": 17, "raman_active": false, "kinetic_energy": "Ca 45%, O 42%"}, {"frequency_cm-1": 303, "symmetry": "Au (∥ b)", "relative_intensity": 30, "raman_active": false, "kinetic_energy": "O 51%, Ca 43%"}, {"frequency_cm-1": 308, "symmetry": "Bg", "relative_intensity": null, "raman_active": true, "kinetic_energy": "Ca 47%, O 47%"}, {"frequency_cm-1": 308, "symmetry": "Ag", "relative_intensity": null, "raman_active": true, "kinetic_energy": "O 54%, Ca 39%"}, {"frequency_cm-1": 314, "symmetry": "Au (∥ b)", "relative_intensity": 0, "raman_active": false, "kinetic_energy": "O 55%, Ca 32%"}, {"frequency_cm-1": 316, "symmetry": "Bu (⊥ b)", "relative_intensity": 5, "raman_active": false, "kinetic_energy": "O 51%, Ca 39%"}, {"frequency_cm-1": 327, "symmetry": "Bg", "relative_intensity": null, "raman_active": true, "kinetic_energy": "O 79%"}, {"frequency_cm-1": 328, "symmetry": "Ag", "relative_intensity": null, "raman_active": true, "kinetic_energy": "O 75%, Ca 21%"}, {"frequency_cm-1": 333, "symmetry": "Bu (⊥ b)", "relative_intensity": 8, "raman_active": false, "kinetic_energy": "O 79%, Ca 18%", "motion": "turns BO₃ groups"}, {"frequency_cm-1": 350, "symmetry": "Bu (⊥ b)", "relative_intensity": 3, "raman_active": false, "kinetic_energy": "O 80%, Ca 18%", "motion": "turns BO₃ groups"}, {"frequency_cm-1": 352, "symmetry": "Au (∥ b)", "relative_intensity": 1, "raman_active": false, "kinetic_energy": "O 69%, Ca 26%", "motion": "turns BO₃ groups"}, {"frequency_cm-1": 358, "symmetry": "Bg", "relative_intensity": null, "raman_active": true, "kinetic_energy": "O 71%, Ca 25%"}, {"frequency_cm-1": 364, "symmetry": "Ag", "relative_intensity": null, "raman_active": true, "kinetic_energy": "O 75%, Ca 20%", "motion": "turns BO₃ groups"}, {"frequency_cm-1": 365, "symmetry": "Bg", "relative_intensity": null, "raman_active": true, "kinetic_energy": "O 53%, Ca 33%"}, {"frequency_cm-1": 369, "symmetry": "Au (∥ b)", "relative_intensity": 5, "raman_active": false, "kinetic_energy": "O 59%, Ca 36%"}, {"frequency_cm-1": 568, "symmetry": "Ag", "relative_intensity": null, "raman_active": true, "kinetic_energy": "O 90%", "motion": "bends BO₃ groups"}, {"frequency_cm-1": 569, "symmetry": "Au (∥ b)", "relative_intensity": 0, "raman_active": false, "kinetic_energy": "O 90%", "motion": "bends BO₃ groups"}, {"frequency_cm-1": 575, "symmetry": "Bu (⊥ b)", "relative_intensity": 2, "raman_active": false, "kinetic_energy": "O 91%", "motion": "bends BO₃ groups"}, {"frequency_cm-1": 578, "symmetry": "Bg", "relative_intensity": null, "raman_active": true, "kinetic_energy": "O 91%", "motion": "bends BO₃ groups"}, {"frequency_cm-1": 628, "symmetry": "Bu (⊥ b)", "relative_intensity": 0, "raman_active": false, "kinetic_energy": "O 91%", "motion": "bends BO₃ groups"}, {"frequency_cm-1": 631, "symmetry": "Au (∥ b)", "relative_intensity": 0, "raman_active": false, "kinetic_energy": "O 92%", "motion": "bends BO₃ groups"}, {"frequency_cm-1": 634, "symmetry": "Bg", "relative_intensity": null, "raman_active": true, "kinetic_energy": "O 92%", "motion": "bends BO₃ groups"}, {"frequency_cm-1": 638, "symmetry": "Ag", "relative_intensity": null, "raman_active": true, "kinetic_energy": "O 92%", "motion": "bends BO₃ groups"}, {"frequency_cm-1": 750, "symmetry": "Bu (⊥ b)", "relative_intensity": 15, "raman_active": false, "kinetic_energy": "B 79%, O 21%", "motion": "bends BO₃ groups"}, {"frequency_cm-1": 752, "symmetry": "Ag", "relative_intensity": null, "raman_active": true, "kinetic_energy": "B 78%, O 22%", "motion": "bends BO₃ groups"}, {"frequency_cm-1": 753, "symmetry": "Au (∥ b)", "relative_intensity": 0, "raman_active": false, "kinetic_energy": "B 78%, O 22%", "motion": "bends BO₃ groups"}, {"frequency_cm-1": 760, "symmetry": "Bg", "relative_intensity": null, "raman_active": true, "kinetic_energy": "B 76%, O 23%", "motion": "bends BO₃ groups"}, {"frequency_cm-1": 930, "symmetry": "Bg", "relative_intensity": null, "raman_active": true, "kinetic_energy": "O 99%", "motion": "stretches B–O symmetrically"}, {"frequency_cm-1": 931, "symmetry": "Bu (⊥ b)", "relative_intensity": 0, "raman_active": false, "kinetic_energy": "O 99%", "motion": "stretches B–O symmetrically"}, {"frequency_cm-1": 932, "symmetry": "Ag", "relative_intensity": null, "raman_active": true, "kinetic_energy": "O 100%", "motion": "stretches B–O symmetrically"}, {"frequency_cm-1": 932, "symmetry": "Au (∥ b)", "relative_intensity": 0, "raman_active": false, "kinetic_energy": "O 100%", "motion": "stretches B–O symmetrically"}, {"frequency_cm-1": 1200, "symmetry": "Bu (⊥ b)", "relative_intensity": 88, "raman_active": false, "kinetic_energy": "B 73%, O 27%", "motion": "stretches B–O antisymmetrically"}, {"frequency_cm-1": 1221, "symmetry": "Ag", "relative_intensity": null, "raman_active": true, "kinetic_energy": "B 72%, O 27%", "motion": "stretches B–O antisymmetrically"}, {"frequency_cm-1": 1234, "symmetry": "Bg", "relative_intensity": null, "raman_active": true, "kinetic_energy": "B 72%, O 28%", "motion": "stretches B–O antisymmetrically"}, {"frequency_cm-1": 1240, "symmetry": "Au (∥ b)", "relative_intensity": 0, "raman_active": false, "kinetic_energy": "B 71%, O 29%", "motion": "stretches B–O antisymmetrically"}, {"frequency_cm-1": 1267, "symmetry": "Au (∥ b)", "relative_intensity": 100, "raman_active": false, "kinetic_energy": "B 77%, O 23%", "motion": "stretches B–O antisymmetrically"}, {"frequency_cm-1": 1269, "symmetry": "Ag", "relative_intensity": null, "raman_active": true, "kinetic_energy": "B 77%, O 23%", "motion": "stretches B–O antisymmetrically"}, {"frequency_cm-1": 1345, "symmetry": "Bu (⊥ b)", "relative_intensity": 0, "raman_active": false, "kinetic_energy": "B 74%, O 26%", "motion": "stretches B–O antisymmetrically"}, {"frequency_cm-1": 1347, "symmetry": "Bg", "relative_intensity": null, "raman_active": true, "kinetic_energy": "B 73%, O 26%", "motion": "stretches B–O antisymmetrically"}]}, "structure": {"cell": {"a": 3.937, "b": 8.69, "c": 12.383, "beta": 100.43}, "sites": [["Ca", "4e", 0.1703, 0.1205, 0.1169], ["Ca", "4e", 0.2049, 0.6179, 0.1389], ["B", "4e", 0.2095, 0.1337, 0.8442], ["O", "4e", 0.0166, 0.1403, 0.9273], ["O", "4e", 0.2761, 0.2299, 0.2954], ["O", "4e", 0.3013, 0.5098, 0.3117], ["Cl", "4e", 0.3033, 0.6267, 0.9119]], "relaxed_in": "r²SCAN", "starting_structure": "a measured one from the Crystallography Open Database"}, "ground_state": {"method": "r²SCAN", "program": "dft", "energy_above_hull_meV_per_atom": 0, "magnetic_order": "none"}, "notes_on_the_results": {"notes": ["The second strongest line, at 1200 cm⁻¹, is 88% as strong as the strongest, so a small error could make them change places.", "The Born charges, as means over directions and each element's atoms, are 2.37 for Ca, 2.01 for B, −1.86 for O and −1.17 for Cl. A line's dipole needn't follow from the mean Born charges, since their principal values run from 0.57 to 2.88 for B and from −2.63 to −1.25 for O."]}, "run_times": {"this_property": ["r²SCAN DFPT Γ-point phonons, permittivity and Born charges with their ground state (28 atoms, 24 k-points, further k-points of its own for the field's response): 64 s on 16 vCPUs (AMD EPYC)."]}}